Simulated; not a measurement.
{"formula": "Sr4ZnFe3O12", "space_group": "Im-3m", "property": "optical response and colour of a metal", "method": {"name": "r²SCAN+U (U = 2.5 eV on Fe)", "program": "dft", "known_error": "In our tests on 21 metals, its reflectance near 633 nm missed the measured one by 4 percentage points in the median, but by 19 to 28 in copper, TiN and AuAl₂, and in an earlier test by 38 in VN."}, "notes": ["The spectrum is that of independent particles, without local fields or spin–orbit coupling. The free electrons' damping isn't calculated, but taken as 0.1 eV. The transitions between bands are smeared by 0.1 eV, and their lifetimes, which would smooth peaks and dips, are left out.", "A reflectance is a flat surface's at normal incidence, and the colour is that of its mirror reflection in daylight. They and ε are means over polarisations. The film is free-standing and has that mean ε, and the sunlight is AM1.5G. The sphere is far smaller than the wavelength, and a value for a range is a mean over photon energy. The dip is the lowest clear local minimum from 390 to 750 nm, and its place is only rough.", "These are the figures of the magnetic order that is given, and can change much with that order. The plasma energy and colour can be far off if the moments are false.", "The lowest plasmon is taken as the first energy at which ε₁ rises through zero with an ε₂ under 2, or under 5 if that zero is sharp.", "The remaining notes are on the crystal's structure and ground state.", "r²SCAN+U can choose the wrong magnetic order, or give one to a crystal that really has none."], "caution": "The crystal's structure or ground state is in some doubt; see the notes after the results.", "structure": {"cell": {"a": 7.712}, "sites": [["Sr", "8c", 0.25, 0.25, 0.25], ["Zn", "2a", 0, 0, 0], ["Fe", "6b", 0, 0.5, 0.5], ["O", "12d", 0.25, 0, 0.5], ["O", "12e", 0.2631, 0, 0]], "relaxed_in": "r²SCAN+U (U = 2.5 eV on Fe)", "starting_structure": "a calculated one from the Alexandria database"}, "values": {"unscreened_plasma_energy_of_free_electrons_eV": 2.74, "lowest_plasmon_eV": null, "interband_onset_eV": null, "reflectance_percent": {"450 nm": 40, "550 nm": 25, "633 nm": 25, "650 nm": 27}, "permittivity_at_633_nm": {"ε1": 2.8, "ε2": 5.3}, "dip_in_reflectance": {"wavelength_nm": 600, "reflectance_percent": 22}, "interband_ε2": {"0.5 eV": 13, "0.75 eV": 14, "1 eV": 7.3, "1.25 eV": 6.0, "1.5 eV": 3.7, "2 eV": 4.8, "3 eV": 7.7, "5 eV": 1.6}, "colour_CIELAB": {"L*": 58, "a*": 4, "b*": -18, "C*": 19}, "sunlight_absorbed_by_an_opaque_piece_percent": 65, "daylight_through_a_10_nm_film_percent": 57, "absorption_of_a_small_sphere_in_water_um2_per_um3": {"400 to 700 nm": 19, "700 to 1350 nm": 14}, "mean_interband_ε2_from_800_to_2500_nm": 8.6}, "ground_state": {"method": "r²SCAN+U", "program": "dft", "energy_above_hull_meV_per_atom": 31, "magnetic_order": "ferromagnetic"}, "notes_on_the_results": {"notes": ["The mean ε₁ first rises through zero at 1.34 eV, but with an ε₂ of 5.2 that is too damped to count as a plasmon. The mean ε has no plasmon up to 24 eV.", "Up to 8 eV, the mean ε₂ of the transitions between bands has local peaks of 7.1 at 1.8 eV, 11 at 2.7 eV and 2.2 at 6.2 eV. It is already over 1 at 0.3 eV, the lowest energy that is looked at, so no onset is given.", "Between 0.5 and 5 eV, a small sphere of it in water absorbs with its most prominent peak at 4.12 eV, where its cross-section for each volume is 75 μm² per μm³ and ε is −0.61 + 3.0i. The sphere's plasmon needs ε₁ near −3.5 and a small ε₂.", "The remaining notes are on the crystal's structure and ground state.", "The crystal comes out as a metal with its U, which suits insulators: a U favours moments, and an order of charges or orbitals that would open a gap can be missed."]}, "run_times": {"this_property": ["r²SCAN+U single point with independent-particle optics (20 atoms, 8×8×8 k-mesh, 203 bands, k·p interpolation between the k-points, spin-polarised): 66 s on 16 vCPUs (AMD EPYC)."]}}